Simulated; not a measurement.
{"formula": "CuPuF5", "space_group": "C2/c", "property": "band gap", "method": {"name": "HSE06, without phonons or spin–orbit coupling", "program": "dft", "known_error": "We have no test on such magnets, and in our tests on four magnetic dioxides of actinides HSE06 missed the measured gap by 0.3 eV on average."}, "notes": ["HSE06 with spin–orbit coupling isn't set up here for magnets.", "Spin–orbit coupling, which is left out, splits a partly filled f shell, and may change this gap markedly.", "Coordinates of k are in the reciprocal axes of the conventional cell.", "The remaining notes are on the crystal's structure and ground state.", "A partly filled 5f shell has several states in r²SCAN, and a calculation can end in one that is up to 0.1 eV per atom above the lowest, with another gap and another ranking of the magnetic orders.", "r²SCAN puts the filled 5f levels of plutonium too high and the empty ones too low, which can close a gap, and then makes its magnetic order unreliable.", "Without a U, r²SCAN can turn an insulating oxide or halide with moments into a metal.", "r²SCAN can give a metal moments that are too large, or that the real one lacks, and can choose the wrong order."], "caution": "The crystal's structure or ground state is in some doubt; see the notes after the results.", "values": {"band_gap_eV": 0.8, "gap_type": "direct", "valence_top_at": "Γ", "conduction_bottom_at": "Γ", "least_direct_gap_eV": 0.8, "band_gap_with_spin_orbit_eV": null}, "structure": {"cell": {"a": 8.814, "b": 7.112, "c": 7.575, "beta": 111.34}, "sites": [["Cu", "4a", 0, 0, 0], ["Pu", "4e", 0, 0.4433, 0.25], ["F", "4e", 0, 0.1074, 0.25], ["F", "8f", 0.0124, 0.3238, 0.9656], ["F", "8f", 0.2322, 0.0372, 0.6163]], "relaxed_in": "r²SCAN", "starting_structure": "a calculated one from the Alexandria database"}, "ground_state": {"method": "r²SCAN", "program": "dft", "energy_above_hull_meV_per_atom": 76, "band_gap_eV": 0.0, "band_gap_with_spin_orbit_eV": 0.0, "magnetic_order": "ferrimagnetic", "kind_of_order_is_decided_in_this_method": false}, "notes_on_the_results": {"notes": ["Both edges belong to the majority spin.", "The valence bands are as high at the zone-boundary point k = (1, 0, 0), to within 0.01 eV.", "The structure was relaxed as a metal's, since r²SCAN leaves it no gap.", "The remaining notes are on the crystal's structure and ground state.", "The ground state's moments on plutonium are the spins alone, without the orbital moments that spin–orbit coupling brings. The real moments on plutonium, and their order, may be quite different, or they may vanish.", "The magnetic order is undecided, since the lowest states are too close to rank with confidence.", "Spin–orbit coupling takes the ground state's density of states at the Fermi level from 0.68 to 0.87 per eV per atom. So large a change may come from a sharp peak, and is then unreliable."]}, "run_times": {"this_property": ["HSE06 single point with band energies, 3 runs (14 atoms, 75 k-points, spin-polarised): from 5.0 min to 28 min (both of those: bands at 9 k-points) on 16 vCPUs, summing to 53 min.", "PBEsol+U single point, 2 runs (14 atoms, 12 k-points, spin-polarised): 16 to 25 s each on 4 vCPUs (Intel Xeon).", "PBEsol+U search for the lowest filling of the orbitals (14 atoms, 12 k-points, spin-polarised, light settings): 3.4 min on 4 vCPUs (Intel Xeon).", "Together these used 14 vCPU-hours."]}}